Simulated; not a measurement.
{"formula": "AgI", "space_group": "F-43m", "property": "the electronic and static permittivities, Born charges and optical vibrations at Γ", "method": {"name": "the dielectric response, starting from the crystal as relaxed in revPBE", "program": "our DFT code", "run_in": "revPBE", "as_run": ["Our DFT code calculated the response to a field and the vibrations at Γ by perturbation theory in revPBE, for the relaxed crystal. The k-mesh may be coarse for the vibrations. It wasn't refined further, since a small error in their forces would change the static permittivity by under 4%."], "by_quantity": ["birefringence: revPBE, of the electrons alone, at long wavelengths; in size", "refractive index: revPBE, of the electrons alone, at long wavelengths"], "in_general": "Perturbation theory gives the electronic permittivity and, except in most magnets, the Born charges. Where it can't take the ground state's functional, another stands in. Harmonic vibrations give the ions' part. Against measurements, r²SCAN's electronic permittivity was typically 5% off (HSE06's 2%), at worst 31% high or 66% low, and the top frequency 3%. Across 120 crystals, r²SCAN's static permittivity was typically 4% off below 20, and 21% above. Our DFT code gives the electrons' response and force constants. A repeat uses VASP. Our own scripts take slopes where runs give only forces or Berry phases, impose symmetry and sum rules, find the modes, and apply Gonze and Lee's formulas."}, "notes": ["Our DFT code calculated the response to a field and the vibrations at Γ by perturbation theory in revPBE, for the relaxed crystal. The k-mesh may be coarse for the vibrations. It wasn't refined further, since a small error in their forces would change the static permittivity by under 4%."], "structure": {"cell": {"a": 6.747}, "sites": [["Ag", "4a", 0, 0, 0], ["I", "4c", 0.25, 0.25, 0.25]], "relaxed_in": "revPBE", "starting_structure": "a measured one from the Crystallography Open Database"}, "values": {"electronic_permittivity": 4.78, "static_permittivity": 8.0, "refractive_index": 2.187, "birefringence": 0, "lowest_optical_vibration_at_Γ_in_cm⁻¹": 77, "highest_vibration_at_Γ_without_the_longitudinal_shift_in_cm⁻¹": 77, "highest_vibration_at_Γ_with_the_longitudinal_shift_in_cm⁻¹": 100}, "notes_on_the_results": {"notes": ["Electronic permittivity ε∞, with the ions held: 4.78. Well below the gap and above the vibrations, the mean gives a refractive index of 2.187.", "Born charges in e, as means over directions: Ag +1.33, I −1.33.", "Static permittivity, with the ions free and the cell held: 8.03. The ions' part comes from the vibration at 77 cm⁻¹, whose kinetic energy is 54% Ag and 46% I.", "Optical vibrations at Γ, without the longitudinal shift, in cm⁻¹: 77* (×3). Those marked * are infrared-active. With the field that a long polar wave brings, the highest frequency in any direction is 100 cm⁻¹."]}, "run_times": {"this_calculation": ["Our DFT code, revPBE DFPT Γ-point phonons, permittivity and Born charges with their ground state (2 atoms, 6×6×6 k-mesh, 6×6×6 k-mesh for the field's response in a reduced basis): 15 s on 4 vCPUs (AMD EPYC)."]}}